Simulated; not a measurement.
{"formula": "Li4Ba3P4", "space_group": "Immm", "property": "band gap", "method": {"name": "HSE06, without phonons or spin–orbit coupling, but for the values that name the coupling", "program": "dft", "known_error": "In our tests on 27 semiconductors to which it gave under 1 eV, HSE06 missed the measured gap by 0.2 eV on average."}, "notes": ["HSE06's band edges were sought on its k-mesh, at points where the ground state's bands lie at or near their edges, and where its own levels pointed to a narrower gap. So a place that symmetry doesn't fix is usually taken from those bands, and is only rough.", "Coordinates of k are in the reciprocal axes of the conventional cell."], "structure": {"cell": {"a": 4.597, "b": 6.99, "c": 15.492}, "sites": [["Li", "8l", 0, 0.3048, 0.3198], ["Ba", "2a", 0, 0, 0], ["Ba", "4j", 0.5, 0, 0.3693], ["P", "4h", 0, 0.161, 0.5], ["P", "4i", 0, 0, 0.2123]], "relaxed_in": "r²SCAN", "starting_structure": "a calculated one from the Alexandria database"}, "values": {"band_gap_eV": 0.98, "gap_type": "direct", "valence_top_at": "near k = (0, 0.48, 0.04)", "conduction_bottom_at": "near k = (0, 0.48, 0.04)", "least_direct_gap_eV": 0.98, "band_gap_with_spin_orbit_eV": 0.97}, "ground_state": {"method": "r²SCAN", "program": "dft", "energy_above_hull_meV_per_atom": 0, "band_gap_eV": 0.58, "magnetic_order": "none"}, "notes_on_the_results": {"notes": ["The conduction bands are as low at the zone-boundary point k = (0, 0.5, 0.5), to within 0.01 eV.", "The gap with spin–orbit coupling is HSE06's, less the 0.01 eV that the coupling takes from the gap in r²SCAN on this structure."]}, "run_times": {"this_property": ["HSE06 single point with band energies (11 atoms, 72 k-points, bands at 3 k-points): 23 s on 16 vCPUs (Intel Xeon).", "r²SCAN+SOC single point with band energies (11 atoms, 60 k-points, with a search for the band edges over many further k-points): 18 s on 16 vCPUs (Intel Xeon).", "Together these used 11 vCPU-minutes.", "Of these, the runs added for a study of the band edges with spin–orbit coupling (methods run: r²SCAN+SOC) used 4.8 vCPU-minutes.", "A calculation may also rest on runs that weren't added for it."]}}